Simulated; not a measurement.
{"formula": "Ti11Ni4Ga9", "space_group": "Cmmm", "property": "orbital make-up of the electronic states", "method": {"name": "r²SCAN, with Löwdin's projections of the states", "program": "our DFT code", "known_error": "In our tests on 61 crystals, our DFT code and VASP agreed within 0.05 eV on a centre and 1 point on a share nine times in ten, but another choice of orbitals often changes a share by 10 to 60% of itself, and typically moves a centre by 0.1 eV, or by 0.3 for an early metal's d and 0.7 for a metal's p."}, "notes": ["Our DFT code projects the states on free atoms' orbitals, made orthogonal by Löwdin's method, and our own script averages over energy, so counts and shares are approximate.", "A shell's centre is the mean energy of the middle 80% of its filled states, over all its element's atoms, and its marks are the means around their 10% and 90% points. Its count includes its share of the bonds, so a formally empty shell has one too.", "Energies are from the Fermi level, and states are counted down to −12 eV, or −17 for Ti 3d, Ga 4s and Ga 4p. A shell may have gaps between its marks, so its centre is a mean and needn't be a level. Weight in a distant band can pull a mark far out, and the centre too.", "Densities of states are of both spins, and are converged to about 5%, except beside narrow peaks and in dips. Those at the Fermi level are averaged over about 0.1 eV, so beside a steep edge they take in its tail.", "The rest of the states lies in shells that aren't named, such as most elements' outer s, or in no orbital, as between the atoms. Most metals' empty p shells aren't projected on, so their neighbours' counts and shares take in part of that weight.", "The remaining notes are on the crystal's structure and ground state.", "r²SCAN can give a metal moments that are too large, or that the real one lacks, and can choose the wrong order."], "caution": "The crystal's structure or ground state is in some doubt; see the notes after the results.", "values": {"filled_shells": {"Ti 3d": {"electrons_per_atom": 2.9, "centre_eV": -1.95, "lower_mark_eV": -4.8, "upper_mark_eV": -0.3}, "Ni 3d": {"electrons_per_atom": 8.8, "centre_eV": -2.82, "lower_mark_eV": -3.8, "upper_mark_eV": -1.5}, "Ga 4s": {"electrons_per_atom": 1.1, "centre_eV": -7.17, "lower_mark_eV": -9.5, "upper_mark_eV": -3.5}, "Ga 4p": {"electrons_per_atom": 2.5, "centre_eV": -3.3, "lower_mark_eV": -7.1, "upper_mark_eV": -1.1}}, "states_at_the_fermi_level_per_eV_per_atom": 0.47, "mean_states_per_eV_per_atom_in_ranges_from_the_fermi_level": {"−1.5 to 0 eV": 0.62, "−0.3 to 0 eV": 0.61, "0 to 0.3 eV": 0.63, "0 to 1.5 eV": 1.01}, "shares_at_the_fermi_level_percent": {"Ti 3d": 69, "Ni 3d": 13, "Ga 4p": 10, "Ga 4s": 1, "the rest": 7}, "states_at_the_fermi_level_per_eV_per_atom_of_its_element": {"Ti 3d": 0.71, "Ni 3d": 0.38, "Ga 4s": 0.013, "Ga 4p": 0.13}}, "structure": {"cell": {"a": 12.546, "b": 18.951, "c": 2.99}, "sites": [["Ti", "2a", 0, 0, 0], ["Ti", "4g", 0.3112, 0, 0], ["Ti", "4i", 0, 0.1573, 0], ["Ti", "4i", 0, 0.3763, 0], ["Ti", "8p", 0.2311, 0.1787, 0], ["Ni", "8q", 0.1542, 0.3991, 0.5], ["Ga", "2c", 0.5, 0, 0.5], ["Ga", "8q", 0.103, 0.2672, 0.5], ["Ga", "8q", 0.1467, 0.0719, 0.5]], "relaxed_in": "r²SCAN", "starting_structure": "a calculated one from the Alexandria database"}, "ground_state": {"method": "r²SCAN", "program": "our DFT code", "energy_above_hull_meV_per_atom": 32, "magnetic_order": "ferromagnetic", "kind_of_order_is_decided_in_this_method": false}, "notes_on_the_results": {"notes": ["Within 1.5 eV of the Fermi level the density of states, per eV and atom and averaged over about 0.1 eV, is highest (1.34) at +1.20 eV. Within 1.5 eV of the Fermi level it is lowest (0.47) at the Fermi level.", "The remaining notes are on the crystal's structure and ground state.", "The magnetic order is undecided, since the lowest states are too close to rank with confidence."]}, "run_times": {"this_property": ["Our DFT code, r²SCAN single point with density of states (24 atoms, 192 k-points, 1,078-point k-mesh for the density of states, spin-polarised): 4.2 min on 16 vCPUs (AMD EPYC)."]}}